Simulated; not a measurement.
{"formula": "NaEuAlH6", "space_group": "F-43m", "property": "orbital make-up of the electronic states", "method": {"name": "r²SCAN, with Löwdin's projections of the states", "program": "our DFT code", "known_error": "In our tests on 61 crystals, our DFT code and VASP agreed within 0.05 eV on a centre and 1 point on a share nine times in ten, but another choice of orbitals often changes a share by 10 to 60% of itself, and typically moves a centre by 0.1 eV, or by 0.3 for an early metal's d and 0.7 for a metal's p."}, "notes": ["Our DFT code projects the states on free atoms' orbitals, made orthogonal by Löwdin's method, and our own script averages over energy, so counts and shares are approximate.", "A shell's centre is the mean energy of the middle 80% of its filled states, over all its element's atoms, and its marks are the means around their 10% and 90% points. Its count includes its share of the bonds, so a formally empty shell has one too.", "Energies are from the valence-band top, and states are counted down to −12 eV, or −17 for Eu 5d and Al 3p. A shell may have gaps between its marks, so its centre is a mean and needn't be a level. Weight in a distant band can pull a mark far out, and the centre too.", "The shares of the highest filled and the lowest empty state are means over any states that are degenerate with them. Those within 0.3 eV can differ, since a flatter band nearby can outweigh that state.", "The rest of the states lies in shells that aren't named, such as most elements' outer s, or in no orbital, as between the atoms. At the lowest empty state it is so large that the named shells are a poor description. Most metals' empty p shells aren't projected on, so their neighbours' counts and shares take in part of that weight.", "The d shell of Eu is wide enough to take in part of the neighbours' states, so its weight in the filled states can be too high.", "These states are calculated without spin–orbit coupling, which would split Eu 4f.", "The remaining notes are on the crystal's structure and ground state.", "r²SCAN can make the volume of a compound of divalent Eu 5% too small.", "r²SCAN puts europium's filled 4f states too high, so the real gap may be much wider than r²SCAN's.", "r²SCAN can choose the wrong magnetic order, or give one to a crystal that really has none."], "caution": "The crystal's structure or ground state is in some doubt; see the notes after the results.", "values": {"filled_shells": {"Eu 5d": {"electrons_per_atom": 1.5, "centre_eV": -5.04, "lower_mark_eV": -8.0, "upper_mark_eV": -3.2}, "Eu 4f": {"electrons_per_atom": 7.0, "centre_eV": -0.33, "lower_mark_eV": -0.4, "upper_mark_eV": -0.2}, "Al 3p": {"electrons_per_atom": 2.1, "centre_eV": -5.75, "lower_mark_eV": -6.5, "upper_mark_eV": -5.1}, "H 1s": {"electrons_per_atom": 1.2, "centre_eV": -5.01, "lower_mark_eV": -8.3, "upper_mark_eV": -3.1}}, "shares_within_0.3_eV_of_the_valence_band_top_percent": {"Eu 4f": 96, "H 1s": 2, "Eu 5d": 1}, "shares_within_0.3_eV_of_the_conduction_band_bottom_percent": {"Eu 5d": 54, "H 1s": 4, "Eu 4f": 3, "Al 3p": 3, "the rest": 37}, "shares_of_the_highest_filled_state_percent": {"Eu 4f": 86, "H 1s": 13, "the rest": 1}, "shares_of_the_lowest_empty_state_percent": {"Eu 5d": 51, "Eu 4f": 4, "H 1s": 3, "Al 3p": 2, "the rest": 40}, "other_spins_edge_below_the_valence_band_top_eV": 2.41, "other_spins_edge_above_the_conduction_band_bottom_eV": 0.47, "top_and_bottom_have_opposite_spins": false}, "structure": {"cell": {"a": 7.289}, "sites": [["Na", "4a", 0, 0, 0], ["Eu", "4b", 0.5, 0.5, 0.5], ["Al", "4c", 0.25, 0.25, 0.25], ["H", "24g", 0.0125, 0.25, 0.25]], "relaxed_in": "r²SCAN", "starting_structure": "a calculated one, made by putting other elements into a structure from the Materials Project or the Crystallography Open Database and relaxing it with the learned potential PET-OMat"}, "ground_state": {"method": "r²SCAN", "program": "our DFT code", "energy_above_hull_meV_per_atom": 10, "magnetic_order": "ferromagnetic"}, "notes_on_the_results": {"notes": ["The remaining notes are on the crystal's structure and ground state.", "The gap depends on the magnetic order: on the k-points of the final runs in r²SCAN, an order with opposed spins at +7.3 meV per Eu has a gap about 0.3 eV wider than the given order's."]}, "run_times": {"this_property": ["Our DFT code, r²SCAN single point with density of states (9 atoms, 7×7×7 k-mesh, 13×13×13 k-mesh for the density of states, spin-polarised): 8 s on 16 vCPUs (AMD EPYC)."]}}